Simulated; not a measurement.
{"formula": "BaIr2Sb2", "space_group": "P2_1/m", "property": "optical response and colour of a metal", "method": {"name": "r²SCAN", "program": "dft", "known_error": "In our tests on 21 metals, its reflectance near 633 nm missed the measured one by 4 percentage points in the median, but by 19 to 28 in copper, TiN and AuAl₂, and in an earlier test by 38 in VN."}, "notes": ["The spectrum is that of independent particles, without local fields or spin–orbit coupling. The free electrons' damping isn't calculated, but taken as 0.1 eV. The transitions between bands are smeared by 0.1 eV, and their lifetimes, which would smooth peaks and dips, are left out.", "A reflectance is a flat surface's at normal incidence, and the colour is that of its mirror reflection in daylight. They and ε are means over polarisations. The film is free-standing and has that mean ε, and the sunlight is AM1.5G. The sphere is far smaller than the wavelength, and a value for a range is a mean over photon energy.", "The lowest plasmon is taken as the first energy at which ε₁ rises through zero with an ε₂ under 2, or under 5 if that zero is sharp. The strongest peak of energy loss can lie far higher. Over 8 eV ε₁ often grazes zero, so the plasmon can be many eV wide, and another zero could have counted. Its energy hasn't been tested against measurement."], "values": {"unscreened_plasma_energy_of_free_electrons_eV": 3.45, "least_unscreened_plasma_energy_over_polarisations_eV": 2.2, "polarisation_of_plasmon_and_onset": "in the direction in which the crystal conducts best", "lowest_plasmon_eV": 12.85, "interband_onset_eV": null, "reflectance_percent": {"450 nm": 37, "550 nm": 47, "633 nm": 52, "650 nm": 53}, "permittivity_at_633_nm": {"ε1": -2.8, "ε2": 13}, "interband_ε2": {"0.5 eV": 58, "0.75 eV": 42, "1 eV": 32, "1.25 eV": 25, "1.5 eV": 22, "2 eV": 13, "3 eV": 7.5, "5 eV": 8.1}, "plasmonic_quality_−ε1/ε2_at_633_nm": 0.22, "colour_CIELAB": {"L*": 75, "a*": 0, "b*": 11, "C*": 11}, "sunlight_absorbed_by_an_opaque_piece_percent": 45, "daylight_through_a_10_nm_film_percent": 37, "width_of_hyperbolic_range_eV": 0.0, "absorption_of_a_small_sphere_in_water_um2_per_um3": {"400 to 700 nm": 24, "700 to 1350 nm": 6.1}, "mean_interband_ε2_from_800_to_2500_nm": 34}, "structure": {"cell": {"a": 4.767, "b": 4.687, "c": 10.411, "beta": 91.73}, "sites": [["Ba", "2e", 0.2408, 0.25, 0.2496], ["Ir", "2e", 0.2604, 0.25, 0.6195], ["Ir", "2e", 0.8128, 0.25, 0.0061], ["Sb", "2e", 0.2926, 0.25, 0.8804], ["Sb", "2e", 0.7528, 0.25, 0.5012]], "relaxed_in": "r²SCAN", "starting_structure": "a calculated one, made by putting other elements into a structure from the Materials Project or the Crystallography Open Database and relaxing it with the learned potential PET-OMat"}, "ground_state": {"method": "r²SCAN", "program": "dft", "energy_above_hull_meV_per_atom": 50, "magnetic_order": "none"}, "notes_on_the_results": {"notes": ["The free electrons' plasma energy is 3.45 eV (4.4 along b, 3.5 at 5° from a and 2.2 nearly perpendicular to the ab plane). The plasmon is given for light polarised in the direction in which the crystal conducts best. That polarisation's ε₁ first rises through zero at 2.66 eV, but with an ε₂ of 7.4 that is too damped to count as a plasmon. The lowest zero that is sharp, or has little loss, is the plasmon at 12.85 eV.", "Up to 8 eV, the mean ε₂ of the transitions between bands has a local peak of 9.7 at 5.9 eV. For light polarised in the direction in which the crystal conducts best, the ε₂ of the transitions between bands is already over 1 at 0.3 eV, the lowest energy that is looked at, so no onset is given. A clear window, in which it stays under 1 just above the plasmon, is looked for only where the plasmon lies under 5 eV.", "At 633 nm, depending on the polarisation, the reflectance runs from 50 to 54%, a contrast of 3 points by the unrounded values.", "The absorption of a small sphere of it in water has no strong, clear peak between 0.5 and 5 eV. The sphere's plasmon needs ε₁ near −3.5 and a small ε₂.", "From 6.25 eV to 7.68 eV, ε₁ is negative for one polarisation and positive for another, and that is the widest of several such stretches. But to count as hyperbolic it has to be larger in size than ε₂ in both, and no such range is 0.05 eV wide. Within that stretch it comes nearest at 6.84 eV, where ε is −1.3 + 6.9i along b and 0.93 + 6.7i at 3° from c."]}, "run_times": {"this_property": ["r²SCAN single point with independent-particle optics (10 atoms, 252 k-points, 126-point k-mesh for the optics, 173 bands, k·p interpolation between the k-points): 2.4 min on 4 vCPUs (AMD EPYC)."]}}